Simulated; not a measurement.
{"formula": "Zr2FeRu5B2", "space_group": "P4/mbm", "property": "Mössbauer parameters", "of": {"nucleus": "99Ru"}, "method": {"name": "r²SCAN", "program": "dft", "known_error": "In our tests its isomer shifts missed 11 measured ones by 0.06 mm/s on average, of a range of 1.9."}, "notes": ["The parameters are for atoms at rest. Velocities are for the γ ray of 89.4 keV. The coupling is eQVzz, for the excited level's tabulated quadrupole moment Q of +231 mb (Stone, IAEA, INDC(NDS)-0833, 2021). A site's number counts its element's sites in the structure's order.", "The hyperfine field rests on the calculated magnetic order, leaves out its orbital and dipolar parts, which can be as large, and isn't given as a value. In our tests on two oxides, with parallel spins, it was 0.9 and 2.9 times the measured one.", "The isomer shift is against Ru metal, from the density at the nucleus by a straight line that is fitted to the measured shifts of 11 sites. Four of those are complex ions, which we calculated in salts of our own choice. We haven't compared this nucleus's calculated couplings with measured ones.", "The gradients are those of the magnetic state, whose order, uneven filling of the orbitals or slight distortion can give a site a gradient or an asymmetry that the structure's symmetry forbids.", "Where the asymmetry is near 1, the signs and Vzz's axis say little.", "The remaining notes are on the crystal's structure and ground state.", "r²SCAN can give a metal moments that are too large, or that the real one lacks, and can choose the wrong order."], "caution": "Some of these results are doubtful; see the notes after them.", "values": {"sites": {"Ru1": {"isomer_shift_mm_per_s": -0.09, "quadrupole_coupling_mm_per_s": -0.63, "Vzz_1e21_V_per_m2": -8.09, "asymmetry": 0.1, "Vzz_axis": "at right angles to c", "contact_hyperfine_field_T": null}, "Ru2": {"isomer_shift_mm_per_s": -0.16, "quadrupole_coupling_mm_per_s": 0.16, "Vzz_1e21_V_per_m2": 2.11, "asymmetry": 0.99, "contact_hyperfine_field_T": null}}, "mean_isomer_shift_mm_per_s": -0.15}, "structure": {"cell": {"a": 9.285, "c": 3.065}, "sites": [["Zr", "4g", 0.1756, 0.6756, 0], ["Fe", "2a", 0, 0, 0], ["Ru", "2c", 0, 0.5, 0.5], ["Ru", "8j", 0.0706, 0.214, 0.5], ["B", "4g", 0.3757, 0.8757, 0]], "relaxed_in": "r²SCAN", "starting_structure": "a calculated one from the Materials Project"}, "ground_state": {"method": "r²SCAN", "program": "dft", "energy_above_hull_meV_per_atom": 0, "magnetic_order": "antiferromagnetic"}, "notes_on_the_results": {"notes": ["At Ru1 the calculation gives a contact hyperfine field of zero.", "At Ru2 the asymmetry is so near 1 that the quadrupole coupling and Vzz have no sign.", "At Ru2 the calculation gives a contact hyperfine field of size 14.4 T.", "By Löwdin's projections, Ru1's d orbitals hold 7.26 electrons, and dxy + dx²−y² − (dxz + dyz)/2 − dz² is +0.16, with z along the axis of Vzz; Ru2's d orbitals hold 7.34 electrons, and dxy + dx²−y² − (dxz + dyz)/2 − dz² is −0.14, with z along the axis of Vzz. These counts move charge from anions to cations, so they compare only between sites with like neighbours, and to about 0.03 electron. A positive imbalance makes Vzz more positive, but uneven p orbitals, which aren't counted, often outweigh it."]}, "run_times": {"this_property": ["r²SCAN single point with electric field gradients, 2 runs (20 atoms, spin-polarised): 66 s (324 k-points) and 80 s (700 k-points) on 16 vCPUs (AMD EPYC).", "r²SCAN single point (20 atoms, 324 k-points, spin-polarised): 67 s on 16 vCPUs (AMD EPYC).", "Together these used 57 vCPU-minutes."]}}